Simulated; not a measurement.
{"formula": "C12H12ClNO5", "space_group": "P2_1", "property": "spin–orbit splittings at the band edges", "method": {"name": "r²SCAN with spin–orbit coupling", "program": "dft", "known_error": "In our tests on 11 semiconductors with no atom heavier than tellurium, r²SCAN's split-off energies were typically 5% under the measured ones (in Carrier and Wei, arXiv:cond-mat/0403409), while its gaps are usually too narrow, and its spin splittings have had only one test against measurement (Sakano et al., arXiv:1205.3005)."}, "notes": ["The bands, and so the gap, were made self-consistent with spin–orbit coupling, with no atom moved.", "Coordinates of k are in the reciprocal axes of the conventional cell.", "The remaining notes are on the crystal's structure and ground state.", "In a crystal of molecules, the gap in r²SCAN+rVV10 was typically 35 to 45% narrower than by G₀W₀ in our tests."], "structure": {"cell": {"a": 8.525, "b": 5.688, "c": 12.7, "beta": 104.7}, "sites": [["C", "2a", 0.0499, 0, 0.3222], ["C", "2a", 0.074, 0.2627, 0.1641], ["C", "2a", 0.1084, 0.0504, 0.2205], ["C", "2a", 0.1089, 0.2022, 0.4053], ["C", "2a", 0.1356, 0.4818, 0.7016], ["C", "2a", 0.1317, 0.3051, 0.0729], ["C", "2a", 0.2032, 0.8826, 0.1856], ["C", "2a", 0.2247, 0.1342, 0.0391], ["C", "2a", 0.2609, 0.9229, 0.0943], ["C", "2a", 0.3606, 0.361, 0.5149], ["C", "2a", 0.3892, 0.662, 0.7814], ["C", "2a", 0.4462, 0.8466, 0.7144], ["H", "2a", 0.0017, 0.3958, 0.1909], ["H", "2a", 0.0343, 0.7028, 0.3932], ["H", "2a", 0.1045, 0.4686, 0.0283], ["H", "2a", 0.2331, 0.7209, 0.231], ["H", "2a", 0.2935, 0.5243, 0.5168], ["H", "2a", 0.3346, 0.7925, 0.0669], ["H", "2a", 0.3369, 0.0426, 0.4382], ["H", "2a", 0.4036, 0.8095, 0.6276], ["H", "2a", 0.4032, 1.021, 0.7289], ["H", "2a", 0.4293, 0.4868, 0.7658], ["H", "2a", 0.4277, 0.7002, 0.8683], ["H", "2a", 0.4213, 0.3466, 0.2642], ["O", "2a", 0.0213, 0.3542, 0.4259], ["O", "2a", 0.1177, 0.7888, 0.369], ["O", "2a", 0.197, 0.3124, 0.6702], ["O", "2a", 0.2122, 0.6616, 0.7566], ["O", "2a", 0.4967, 0.8327, 0.439], ["N", "2a", 0.2728, 0.188, 0.4515], ["Cl", "2a", 0.297, 0.1861, 0.925]], "relaxed_in": "r²SCAN+rVV10", "starting_structure": "a measured one from the Crystallography Open Database"}, "values": {"r²SCAN_gap_without_the_coupling_eV": 3.74, "r²SCAN_gap_with_the_coupling_eV": 3.74, "valence_top_at": "near k = (0.42, 0, −0.25)", "conduction_bottom_at": "zone-boundary point k = (0.5, 0, 0)", "valence_spin_splitting_meV": 1, "conduction_spin_splitting_meV": 0, "conduction_spin_splitting_coefficient_α_eV_Å": "under 0.05"}, "ground_state": {"method": "r²SCAN+rVV10", "program": "dft", "energy_above_hull_meV_per_atom": 249, "magnetic_order": "none"}, "notes_on_the_results": {"notes": ["Without the coupling, neither edge is a threefold level that lies clear of the other bands, so no split-off energy is given.", "Spins at the valence edge: the band's two branches lie within 1 meV of each other. The edge lies 0.128 Å⁻¹ from the zone-boundary point k = (0.5, 0, −0.5), where time reversal makes them meet, and 9.7 meV higher than the band there. That is more than the splitting, so the edge has been moved by something else, and no linear coefficient describes it.", "Spins at the conduction edge: the band's two branches lie within 1 meV of each other. Near the zone-boundary point k = (0.5, 0, 0) they have no splitting that is linear in k, or one with a coefficient under 0.05 eV Å.", "The remaining notes are on the crystal's structure and ground state.", "Its volume ends 9% smaller than in the measured structure from which it began. The calculation leaves out thermal and zero-point expansion."]}, "run_times": {"this_property": ["r²SCAN single point, 2 runs (62 atoms): 12 s (18 k-points) and 31 s (72 k-points) on 16 vCPUs (Intel Xeon).", "r²SCAN single point with band energies, 2 runs (62 atoms, 18 k-points): 16 s (bands at 5 k-points) and 66 s (bands at 55 k-points) on 16 vCPUs (Intel Xeon).", "r²SCAN+SOC single point with band energies (62 atoms, 18 k-points, with a search for the band edges over many further k-points): 4.0 min on 16 vCPUs (Intel Xeon).", "Together these used 97 vCPU-minutes."]}}